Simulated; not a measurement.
{"material": "amorphous As₄₀Ge₂₀Se₄₀", "nominal_atomic_percent": {"As": 40.0, "Ge": 20.0, "Se": 40.0}, "how_its_cells_were_made": "A learned potential (a NEP) cooled 6 melts of about 100 atoms (starting temperature 1200 K) at 0.7 K/ps, under 0.3 GPa, and another, PET-MAD, annealed them. VASP, in r²SCAN+rVV10 without spin, then relaxed each glass's atoms and volume at 0 K. The melts were cooled under a load, which was chosen to bring six trial glasses near their measured densities. So fast a quench leaves more disorder than a real glass has, and the composition may really crystallise or unmix.", "cell": "Number 3 of 6. One cell's values scatter about the glass's.", "atoms_in_the_cell": {"As": 40, "Ge": 20, "Se": 40}, "structure": {"method": "A learned potential's quench, last relaxed in r²SCAN+rVV10 by our DFT code.", "cubic_cell_side_angstrom": 14.146, "positions_angstrom": {"As": [[9.57, 11.09, 8.93], [3.82, 10.8, 5.27], [8.35, 13.78, 6.39], [2.98, 5.18, 12.91], [6.89, 12.19, 5.24], [4.99, 12.09, 8.37], [7.75, 10.65, 1.4], [12.03, 1.44, 6.74], [13.94, 6.59, 12.63], [2.75, 11.46, 7.42], [8.1, 4.77, 10.33], [6.51, 11.67, 13.65], [10.36, 12.56, 7.11], [0.79, 9.5, 10.09], [11.79, 4.59, 1.31], [5.95, 6.52, 8.0], [7.09, 14.08, 14.0], [0.91, 10.2, 12.46], [1.76, 7.06, 1.73], [5.72, 9.86, 2.59], [1.8, 6.5, 11.11], [6.93, 8.57, 4.32], [9.4, 0.96, 4.54], [9.31, 7.54, 2.35], [8.43, 9.38, 7.49], [0.97, 5.23, 0.21], [11.64, 9.47, 11.31], [13.15, 8.88, 13.25], [11.15, 6.92, 0.8], [3.09, 9.67, 9.17], [8.45, 10.29, 5.19], [10.01, 3.13, 10.34], [2.13, 9.49, 3.96], [5.98, 3.62, 9.91], [9.74, 7.74, 11.07], [8.84, 1.48, 8.89], [11.0, 0.25, 8.65], [10.59, 11.05, 12.95], [6.13, 9.04, 8.27], [13.5, 11.45, 10.0]], "Ge": [[5.15, 8.89, 6.02], [14.0, 0.94, 1.05], [1.18, 1.17, 5.77], [13.25, 13.76, 12.52], [5.33, 2.73, 12.14], [12.69, 5.44, 3.5], [0.54, 2.38, 3.72], [2.32, 8.95, 0.15], [10.1, 7.49, 6.47], [10.12, 6.15, 12.9], [8.26, 11.02, 12.08], [9.36, 5.36, 3.59], [7.18, 3.27, 5.71], [7.45, 12.62, 2.85], [4.03, 1.48, 7.05], [8.39, 4.26, 12.71], [12.81, 7.52, 8.68], [5.46, 7.85, 1.24], [13.43, 8.67, 5.51], [0.35, 2.74, 9.65]], "Se": [[5.7, 13.91, 1.84], [7.92, 12.36, 10.11], [6.36, 3.89, 13.94], [5.14, 0.39, 8.77], [9.03, 3.22, 7.2], [10.71, 6.17, 8.34], [3.99, 6.88, 6.63], [11.0, 13.16, 11.9], [0.44, 7.16, 6.82], [0.94, 5.21, 9.36], [4.5, 8.54, 13.33], [1.96, 2.66, 7.5], [2.4, 10.69, 1.88], [7.57, 6.7, 0.89], [0.58, 13.42, 10.71], [3.26, 0.1, 5.28], [3.95, 6.28, 2.29], [1.94, 1.66, 1.93], [5.02, 5.85, 10.18], [4.94, 3.56, 6.36], [5.5, 0.33, 12.24], [13.92, 12.79, 0.45], [12.84, 3.37, 7.92], [9.68, 3.67, 1.95], [0.71, 4.71, 4.16], [7.36, 5.47, 4.86], [13.75, 13.85, 6.7], [4.12, 11.41, 10.49], [12.16, 5.27, 11.74], [7.63, 8.78, 11.67], [13.3, 1.93, 13.17], [2.94, 2.87, 12.29], [11.13, 4.86, 5.15], [9.39, 2.12, 12.47], [7.2, 1.75, 3.93], [0.26, 10.72, 4.83], [12.62, 1.57, 2.9], [11.77, 9.39, 7.05], [12.72, 7.85, 3.37], [9.63, 13.56, 2.74]]}}, "density": {"method": "The volume that VASP's r²SCAN+rVV10 gave after the learned potential's quench.", "known_error": "It was about 4% under the measured density in 32 chalcogenide glasses and films.", "g_per_cm3": 4.46}, "thermal_conductivity": {"method": "Calculated by the harmonic theory of Allen and Feldman, in r²SCAN+rVV10 without spin, by our plane-wave PAW DFT code. That relaxed the cell's atoms again at its volume, to 0.003 eV/Å, and found its force constants by perturbation theory, at 300 eV and Γ. They were interpolated to 4×4×4 wavevectors, with the long-ranged forces of the Born charges. A mode's diffusivity sums its couplings to the others by the heat flux, and we gave that sum's delta function a Gaussian's standard deviation of 0.43 meV, which is four spacings of the lower half of the modes. The modes have Bose–Einstein statistics, and the structure is frozen at every temperature. Anharmonicity, the long free paths of sound waves, any electrons' heat and a film's interfaces are left out.", "known_error": "It usually reads low, and it failed its check on changes. For about 35 chalcogenide glasses and films at room temperature, it gave a median of about 0.75 of the measured value, and 0.6 to 1.15 for eight in ten. Most bulk selenides read about 0.7, as did Ge₂Sb₂Te₅, the best-measured film, while one laboratory's films and two Te-rich glasses mostly read high. It followed the changes among bulk Ge–Ga–Se glasses, but among like tellurides it did worse than assuming none. Other temperatures are unchecked, and many such glasses soften or crystallise below 600 K.", "at_300_k_w_per_m_k": 0.164, "along_x_y_and_z_at_300_k_w_per_m_k": [0.166, 0.161, 0.164], "by_temperature_w_per_m_k": {"100 K": 0.146, "150 K": 0.156, "200 K": 0.16, "250 K": 0.162, "300 K": 0.164, "400 K": 0.165, "500 K": 0.166, "600 K": 0.166}}, "dielectric_response": {"method": "Perturbation theory in r²SCAN+rVV10 by our DFT code, on one shifted k-point, with the ions' part from the harmonic modes at Γ. One soft mode can dominate that part in a cell.", "known_error": "These weren't checked against measurements, and defect levels in a quenched cell's gap can inflate them. In 99 chalcogenide cells the electronic constant was a median 6% above that of a method in VASP, and the static one 9%. In this cell, the program warned that the k-points may be too few for this response.", "electronic_dielectric_constant": 9.61, "static_dielectric_constant": 31.0, "mean_born_charges_e": {"As": 0.33, "Ge": 2.21, "Se": -1.43}}, "run_times": ["r²SCAN+rVV10 relaxation, perturbation theory with a field and Allen–Feldman sums in our DFT code (100 atoms): 978 s on 16 vCPUs (AMD EPYC)."]}